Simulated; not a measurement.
{"formula": "Ca2MgTeO6", "space_group": "C2/m", "property": "band gap", "method": {"name": "HSE06, without phonons or spin–orbit coupling, but for the values that name the coupling", "program": "dft", "known_error": "In our tests on crystals other than halides to which it gave 4 to 6 eV, HSE06 missed 14 measured band gaps by 0.4 eV on average, nearly always too narrow, and 28 edges of absorption by as much, either way."}, "notes": ["The change that spin–orbit coupling makes to the gap is from HSE06 made self-consistent with it.", "Coordinates of k are in the reciprocal axes of the conventional cell."], "structure": {"cell": {"a": 9.478, "b": 5.489, "c": 5.502, "beta": 125.11}, "sites": [["Ca", "4i", 0.249, 0, 0.7338], ["Mg", "2a", 0, 0, 0], ["Te", "2d", 0, 0.5, 0.5], ["O", "4i", 0.2618, 0, 0.1683], ["O", "8j", 0.0517, 0.2562, 0.3126]], "relaxed_in": "r²SCAN", "starting_structure": "a calculated one, made by putting other elements into a structure from the Materials Project or the Crystallography Open Database and relaxing it with the learned potential PET-OMat"}, "values": {"band_gap_eV": 5.02, "gap_type": "indirect", "valence_top_at": "zone-boundary point k = (1, 0, 0)", "conduction_bottom_at": "Γ", "least_direct_gap_eV": 5.16, "least_direct_gap_at": "Γ", "band_gap_with_spin_orbit_eV": 5.03, "least_direct_gap_with_spin_orbit_eV": 5.16}, "ground_state": {"method": "r²SCAN", "program": "dft", "energy_above_hull_meV_per_atom": 19, "band_gap_eV": 3.96, "band_gap_with_spin_orbit_eV": 3.97, "magnetic_order": "none"}, "notes_on_the_results": {"notes": ["The remaining notes are on the crystal's structure and ground state.", "The crystal lies 19 meV per atom above another structure of this formula, one from Alexandria in space group P2_1/c."]}, "run_times": {"this_property": ["HSE06 single point with band energies, 2 runs (10 atoms): 8 s (3×3×3 k-mesh, bands at 1 k-point) and 16 s (48 k-points, bands at 5 k-points) on 16 vCPUs (Intel Xeon).", "HSE06+SOC single point with band energies (10 atoms, 3×3×3 k-mesh, bands at 1 k-point): 43 s on 16 vCPUs (AMD EPYC).", "Together these used 18 vCPU-minutes."]}}